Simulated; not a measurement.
{"step": "Rh(chd)* → Rh(cyclo[CH2CHCHCHCHCH])* + H*", "abbreviations": {"chd": "1,3-cyclohexadiene, C6H8"}, "face": "Rh(211)", "about": "Part of a network of reactions for the thermal atomic layer deposition of Rh on itself. The slab was cut from the crystal at rev-vdW-DF2's lattice (a = 3.811 Å), and is 8.4 Å thick, with its lowest 50% of atoms held. It has (111) terraces three atoms wide, between (100) steps. In rev-vdW-DF2's tests of this slab with Cl, CO and an adatom, a finer k-mesh than the energies' moved an energy of adsorption by up to 0.02 eV (1.3%), a wider cell (where the site was the same) by 0.006 eV (0.4%), and more held layers by 0.03 eV (1.7%), where the percentages are of those energies' mean size. The clean slab has no moment in rev-vdW-DF2, but r²SCAN+rVV10 has a magnetic state that is 2 meV an atom lower, which isn't used.", "method": "Plane-wave PAW DFT in our DFT code. rev-vdW-DF2 made the structures and vibrations, from starts that learned potentials proposed, and r²SCAN+rVV10, optB88-vdW and RPBE are single points on those structures. optB88-vdW is close kin to rev-vdW-DF2, so their agreement shows little, and RPBE has no dispersion, so it binds large fragments too weakly. A star marks what is adsorbed. Each fragment is alone in its cell on a clean face, where a film that grows is crowded and rough. Energies are electronic, with no zero-point energy unless they say so. The slab is Rh72, with its lowest 36 atoms held, in a cell of 1.07 nm² by 25 Å, with a dipole correction. Its k-mesh is 2×2 shifted for structures and 3×3 for energies, which are extrapolated from a Gaussian smearing of 0.2 eV. Each energy had a search for lower electronic states. rev-vdW-DF2's also tested for a magnet, and the other methods have spin only where it found one. Wavenumbers are with the slab held still, so by the reduced mass the stretch of a bond to one of its atoms is too low, by up to about half where that atom is much the lighter. Reactants and products are each at their lowest found, and apart, from runs that aren't among those timed here. Atoms count as bonded within 1.22 times the sum of their covalent radii plus 0.1 Å, and hollows of different stacking aren't told apart.", "search": "The learned potential PET-MAD began 18 scans and 40 guesses with the bonds half made, and refined the lowest, which it also tried at 24 other places. Another learned potential climbed from 32 copies of the lowest tops. DFT tried 3 of the lowest paths, and a lower one may exist. Moves between sites and conformers are taken to be faster than the step. One calculator jumped between all these structures, which is the likely cause of any warning on its trajectory's energy.", "known_errors": ["Against 15 barriers of small molecules on Ru, Rh, Ir and NiAl, derived from measurements (three are those of functionals that match molecular beams, one of them RPBE), the mean absolute error was 0.41 eV (46% of the mean size) in rev-vdW-DF2, 0.50 (55%) in r²SCAN+rVV10, 0.35 (39%) in optB88-vdW and 0.16 (18%) in RPBE. On average rev-vdW-DF2 put the 7 from the gas 0.56 eV (77%) too low, the 5 splittings on the surface 0.29 eV (31%) too low and the 3 recombinations 0.28 eV (22%) too high. In rev-vdW-DF2, 29 differences between them of over 0.2 eV (0.87 on average) were 58% off, and 86% had the right sign. So rev-vdW-DF2 missed our pass mark (0.2 eV and 25%, with differences under 50% off and 85% right in sign). RPBE met it. Trends between faces are barely tested. No measured case had a halogen, a precursor or a large ligand, or was on Mo or a silicide.", "In all 26 whole reactions that were checked against tabulated enthalpies (of metal halides, carbonyls and RuO₄), all four methods put the way from the gaseous precursor to the film too far uphill, by a mean 1.6 to 1.9 eV a molecule (47% to 57% of the mean size). Their spread doesn't show this error, and how it's shared among the steps is unknown.", "A random 162 steps were searched again on PET-MAD alone, about three times as hard and from another seed. In rev-vdW-DF2 its top was over 0.1 eV lower (about 14% of a typical barrier) in 24, and that much higher in 11. Only 10 of the lower ones were converged saddles that lead to the products, and those were at most 0.5 eV lower.", "As a test of the program alone, VASP made r²SCAN+rVV10 single points on the same structures for 1099 steps of smaller fragments without spin. Its barriers differed from our DFT code's by a mean 0.004 eV (0.6% of their mean size), and by at most 0.03."], "outcome": "The top is a saddle that was converged on DFT's forces, with a negative curvature along its mode. DFT relaxations from its two sides gave the structures before and after it. Those could stop at 0.05 eV/Å, so either may be a shelf and no true minimum.", "top_above_the_reactants_eV": {"rev-vdW-DF2": 0.32, "r²SCAN+rVV10": 0.3, "optB88-vdW": 0.41, "RPBE": 0.42, "range": "0.12 eV, 33% of their mean size (0.11 eV without RPBE)"}, "reaction_energy_eV": {"rev-vdW-DF2": -0.44, "r²SCAN+rVV10": -0.55, "optB88-vdW": -0.35, "RPBE": -0.31, "range": "0.24 eV, 58% of their mean size (0.20 eV without RPBE)", "signs": "agree"}, "rates": {"about": "By transition-state theory, at kT/h over the highest in free energy of the top and the two sides, with no tunnelling, diffusion or count of equivalent paths. Where two fragments meet, a constant is per site, and is to be multiplied by both coverages. The adsorbate's atoms vibrate harmonically on a rigid slab, with imaginary modes and those under 50 cm⁻¹ raised to that, which understates the entropy of what is loosely bound.", "°C": [200, 300, 400], "forward": {"rev-vdW-DF2_zero_point_change_to_the_top_eV": -0.13, "rev-vdW-DF2_prefactor_over_the_top_at_300_°C_per_s": "5.0e+12", "log10_rate_constant_per_s": {"rev-vdW-DF2": [10.6, 11.0, 11.3], "r²SCAN+rVV10": [10.9, 11.2, 11.5], "optB88-vdW": [9.7, 10.3, 10.7], "RPBE": [9.6, 10.2, 10.6], "range": [1.3, 1.0, 0.9], "range_without_RPBE": [1.2, 0.9, 0.8]}}, "backward": {"rev-vdW-DF2_zero_point_change_to_the_top_eV": -0.03, "rev-vdW-DF2_prefactor_over_the_top_at_300_°C_per_s": "8.9e+12", "log10_rate_constant_per_s": {"rev-vdW-DF2": [5.1, 6.5, 7.5], "r²SCAN+rVV10": [4.2, 5.7, 6.8], "optB88-vdW": [5.1, 6.5, 7.5], "RPBE": [5.4, 6.8, 7.7], "range": [1.2, 1.1, 0.9], "range_without_RPBE": [0.9, 0.8, 0.7]}}}, "in_rev-vdW-DF2": {"apart": {"Rh(chd)*": "Rh to 5 Rh; C to 1 Rh (×2)", "Rh(cyclo[CH2CHCHCHCHCH])*": "Rh to 5 Rh; C to 1 Rh (×4)", "H*": "H to 2 Rh"}, "along_the_path": {"before": {"eV_against_the_top_on_the_structures_mesh": -0.33, "parting_C8–H9_Å": 1.1, "bonded": "Rh to 5 Rh; C to 1 Rh (×2)"}, "top": {"eV_against_the_top_on_the_structures_mesh": 0.0, "parting_C8–H9_Å": 1.46, "bonded": "Rh to 5 Rh; C to 1 Rh (×3); H to 1 Rh"}, "after": {"eV_against_the_top_on_the_structures_mesh": -0.5, "parting_C8–H9_Å": 2.71, "bonded": "Rh to 5 Rh; C to 1 Rh (×3); H to 2 Rh"}}, "at_the_top": {"bonds_to_the_slab_Å": {"Rh1–Rh(s)": [2.54, 2.6, 2.62, 2.69, 2.71], "C4–Rh(s)": [2.13], "C6–Rh(s)": [2.17], "C8–Rh(s)": [2.29], "H9–Rh(s)": [1.71]}, "own_bonds_Å": {"Rh1–C2": 2.17, "C2–C4": 1.47, "C4–C6": 1.46, "C6–C8": 1.46, "C8–C11": 1.54, "Rh1–C14": 2.16, "C2–C14": 1.42, "C11–C14": 1.51}, "bader_charge_e": 0.0, "bader_charges_e": {"Rh1": 0.1, "C2": -0.08, "C4": -0.07, "C6": -0.09, "C8": -0.07, "C11": 0.04, "C14": -0.08}, "work_function_eV": {"clean": 5.15, "with_it": 4.22}, "d_band_centre_of_the_bonded_atoms_when_clean_eV": -1.73, "largest_move_of_a_slab_atom_Å": 0.17, "wavenumbers_cm-1": "746i 82 91 111 152 164 170 197 299 348 381 452 508 524 548 625 750 773 792 841 849 871 902 916 952 1049 1098 1111 1148 1172 1252 1293 1338 1350 1360 1375 1436 1608 2716 2900 3016 3022 3029 3034 3042", "structure_Å": "Rh1 0.00 0.00 0.78; C2 -1.23 -0.28 2.55; H3 -0.63 -1.00 3.12; C4 -2.60 -0.69 2.19; H5 -2.91 -1.67 2.56; C6 -3.64 0.33 2.13; H7 -4.61 0.07 2.56; C8 -3.29 1.74 1.99; H9 -3.41 2.24 0.62; H10 -4.02 2.43 2.44; C11 -1.84 2.18 2.23; H12 -1.49 2.86 1.42; H13 -1.86 2.82 3.13; C14 -0.83 1.08 2.46; H15 0.05 1.39 3.04; Rh(s) -0.90 0.89 -1.42; Rh(s) 1.21 -0.83 -1.36; Rh(s) 1.53 1.71 -0.65; Rh(s) -2.35 -0.94 0.09; Rh(s) -0.20 -2.57 0.02; Rh(s) -4.33 0.89 0.14"}}, "doubts": ["Some of these results are doubtful; see the notes after them."], "notes_on_the_results": {"doubts": ["Rh(cyclo[CH2CHCHCHCHCH])* has a ring that lies on the slab, and holds its Rh by only one carbon, so it's well on the way to splitting."]}, "run_times": ["a search for a fragment's poses with the learned potential PET-MAD (87 atoms): 686 s on 16 vCPUs (Intel Xeon).", "a search for a step's saddles with the learned potential PET-MAD (87 atoms): 577 s on 16 vCPUs (AMD EPYC).", "rev-vdW-DF2 search for a saddle and its ends in our DFT code, with the learned potential PET-MAD choosing the steps (87 atoms): 1,534 s on 16 vCPUs (Intel Xeon).", "rev-vdW-DF2 relaxation of a slab in our DFT code (72 atoms): 34 s on 16 vCPUs (AMD EPYC).", "rev-vdW-DF2 single point on a slab in our DFT code, with a search for lower electronic states, 3 runs (72 to 87 atoms): 25 to 508 s each on 16 vCPUs (AMD EPYC, Intel Xeon).", "r²SCAN+rVV10 single point on a slab in our DFT code, with a search for lower electronic states, 2 runs (72 to 87 atoms): 122 to 506 s each on 16 vCPUs (AMD EPYC, Intel Xeon).", "optB88-vdW single point on a slab in our DFT code, with a search for lower electronic states, 2 runs (72 to 87 atoms): 38 to 213 s each on 16 vCPUs (AMD EPYC, Intel Xeon).", "RPBE single point on a slab in our DFT code, with a search for lower electronic states, 2 runs (72 to 87 atoms): 29 to 87 s each on 16 vCPUs (AMD EPYC, Intel Xeon).", "searches for saddles and their ends with a learned potential, and not DFT (87 atoms): 29 s on one shared H100.", "rev-vdW-DF2 force constants of an adsorbate by finite differences in our DFT code, 3 runs (87 atoms): 496 to 596 s each on 16 vCPUs (AMD EPYC)."]}